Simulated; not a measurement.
{"formula": "Na3Ba7Pd2", "space_group": "Cmmm", "property": "Bader charges", "method": {"name": "r²SCAN, with Bader's analysis of the density", "program": "our DFT code", "known_error": "In our tests on over 100 crystals, our DFT code's and VASP's mean charges of an element differed by 0.01 e in the median, and by about 0.3 e at most, in perchlorates, where our DFT code's match a calculation with all the electrons."}, "notes": ["Sites are numbered by element in the order of the structure's list, and are given only where an element's atoms differ by 0.05 e or more.", "A Bader charge is not an oxidation state: in a salt it's usually smaller, and in an alloy it also counts how the atoms share the space.", "Our own script averages the atoms' charges, and gives any maximum of the density on a bond between two like atoms of a non-metal or metalloid to those atoms.", "Electrons between the atoms, as in an electride, count as an atom's unless the density has a maximum there."], "structure": {"cell": {"a": 6.316, "b": 31.054, "c": 6.3}, "sites": [["Na", "2a", 0, 0, 0], ["Na", "4i", 0, 0.2038, 0], ["Ba", "2c", 0.5, 0, 0.5], ["Ba", "4i", 0, 0.3995, 0], ["Ba", "4j", 0, 0.103, 0.5], ["Ba", "4j", 0, 0.2981, 0.5], ["Pd", "4j", 0, 0.3978, 0.5]], "relaxed_in": "r²SCAN", "starting_structure": "a calculated one from the Alexandria database"}, "values": {"mean_charges_e": {"Na": -0.39, "Ba": 0.71, "Pd": -1.9}, "charges_of_unlike_sites_e": {"Na1": -0.58, "Na2": -0.3, "Ba1": 0.81, "Ba2": 0.8, "Ba3": 0.84, "Ba4": 0.44}, "mean_basin_volumes_Å3": {"Na": 53.7, "Ba": 51.5, "Pd": 48.3}}, "ground_state": {"method": "r²SCAN", "program": "our DFT code", "energy_above_hull_meV_per_atom": 21, "magnetic_order": "none"}, "run_times": {"this_property": ["Our DFT code, r²SCAN single point with Bader charges (12 atoms, 144 k-points): 19 s on 16 vCPUs (Intel Xeon)."]}}